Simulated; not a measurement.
{"formula": "RbCu2VS4", "space_group": "Ama2", "property": "point defect", "of": {"defect": "V vacancy"}, "method": {"name": "HSE06 supercell at one k-point, with the atoms held where r²SCAN left them after a search in PBEsol, and corrected for its size", "program": "VASP 6.6.1, with our DFT code for the band gap and the permittivities, and pydefect 0.10.1 for the correction"}, "notes": ["Charges from +3 to −5 were calculated, in a supercell of 64 atoms whose images lie 12.1 Å apart. There, at one mean-value k-point, away from Γ, VASP relaxed 66 defect structures with PBEsol, and then, with r²SCAN, the best at each charge that the defect held. A relaxation stops, often at its first step in the second functional, once it is predicted to gain under 4 meV more in the first or 8 meV in the second, and that gain is counted. One that runs out of steps may have up to 50 meV left. The size correction (after Kumagai and Oba) uses a static permittivity of 7.5 to 8.7 by axis.", "At a charge of −3 or above, the vacancy's holes can bond the anions around it in many ways. So further starting structures brought those anions together, or moved one towards the empty site. The most promising new structures, if any, were also relaxed in r²SCAN, and count where it finds them clearly lower. A still lower one isn't ruled out.", "Only the nearest neighbours are listed, so longer bonds may be left out.", "The remaining notes are on the crystal's structure and ground state.", "r²SCAN puts Cu's and Ag's filled d levels too high, so such a compound's gap is typically 0.6 to 1.1 eV too narrow, and can close."], "caution": "Some of these results are doubtful; see the notes after them.", "structure": {"cell": {"a": 7.404, "b": 18.397, "c": 5.391}, "sites": [["Rb", "4b", 0.25, 0.1826, 0], ["Cu", "4a", 0, 0, 0.2629], ["Cu", "4b", 0.25, 0.396, 0.2464], ["V", "4b", 0.25, 0.3934, 0.7468], ["S", "4b", 0.25, 0.2991, 0.5096], ["S", "4b", 0.25, 0.4927, 0.5137], ["S", "8c", 0.0095, 0.3942, 0.9814]], "relaxed_in": "r²SCAN", "starting_structure": "a measured one from the Crystallography Open Database"}, "values": {"host_band_gap_eV": 2.15, "stable_charges": [1, 0, -1], "further_charges_may_be_stable": true, "transition_levels": [{"charges": "+1/0", "above_valence_band_eV": 0.32, "below_conduction_band_eV": 1.83}, {"charges": "0/-1", "above_valence_band_eV": 1.42, "below_conduction_band_eV": 0.73}]}, "ground_state": {"method": "r²SCAN", "program": "our DFT code", "energy_above_hull_meV_per_atom": 0, "magnetic_order": "none"}, "notes_on_the_results": {"notes": ["VASP then ran HSE06 on five of the defect's structures and on the perfect cell, with the atoms held. Those are the states that were stable in r²SCAN or might become so, and the hybrid hasn't tested any other charge. The valence-band top is the perfect cell's highest level, moved by r²SCAN's step from its k-point to the true top, and the gap of 2.1 eV is HSE06's by our DFT code.", "As the Fermi level rises through the gap, the defect's charge goes from +1 to 0, then −1. (+1/0) lies 0.32 eV above the valence-band top and 1.83 eV below the conduction-band bottom. (0/−1) lies 1.42 eV above the valence-band top and 0.73 eV below the conduction-band bottom.", "Counting from the valence-band top, the study from r²SCAN's energies, in the same gap, has (+2/+1) at 0.16 eV; (+1/0) at 0.60 eV; (0/−1) at 1.52 eV; (−1/−3) unsettled at 2.12 eV. Not all of that study's levels are settled.", "At a charge of −1, one S atom nearby moves 1.4 Å towards the site, and then has 2 S at 2.06 to 2.11 Å, while one other S atom moves 0.7 Å away from the site. At a charge of 0, with one unpaired electron and 64% of the atoms' spin on two S and two Cu, one S atom nearby moves 1.5 Å towards the site, and then has 2 S at 2.06 Å. At a charge of +1, one S atom nearby moves 1.4 Å towards the site, and then has 2 S at 2.03 Å.", "At a charge of −3, HSE06 leaves a force of 0.8 eV/Å, net of any in the perfect cell, on an atom of a localised state that misses being stable by 0.42 eV, so that state might gain up to some tenths of an eV by relaxing.", "The study in r²SCAN has these doubts, which the hybrid hasn't tested. With the Fermi level at the conduction-band bottom, Cu on V's site and a distant vacancy of Cu together cost 1.2 eV less, so there this vacancy may turn into such a pair.", "In r²SCAN another spin lay about as low at a charge of +1. The hybrid wasn't run with that spin, so such a charge may be more stable than it seems here."], "on_the_method": {"known_error": "This sort of defect wasn't checked systematically, but donors' levels deeper than 0.1 eV were 0.3 eV from measured ones on average, and anion vacancies' 0.5 eV."}}, "run_times": {"this_property": ["Our DFT code, r²SCAN single point (16 atoms, 36 k-points): 36 s on 4 vCPUs (Intel Xeon Platinum 8259CL).", "Our DFT code, HSE06 single point with band energies (16 atoms, 48 k-points, bands at 1 k-point): 4.1 min on 16 vCPUs (AMD EPYC).", "Our DFT code, r²SCAN single point with band energies (16 atoms, 48 k-points, bands at 4 k-points): 18 s on 4 vCPUs (AMD EPYC).", "Our DFT code, r²SCAN DFPT Γ-point phonons, permittivity and Born charges with their ground state (16 atoms, 72 k-points, further k-points of its own for the field's response): 4.0 min on 4 vCPUs (AMD EPYC 9R45).", "pydefect, finite-size charge corrections, 89 runs: 1 to 4 s each on 4 vCPUs, summing to 3.5 min.", "Its runs, timed or not, include those on the perfect crystal, and the semilocal search for the defect's structures."]}}